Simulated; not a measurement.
{"formula": "LiCuRuF6", "space_group": "Pc", "property": "Mössbauer parameters", "of": {"nucleus": "99Ru"}, "method": {"name": "r²SCAN", "program": "dft", "known_error": "In our tests its isomer shifts missed 11 measured ones by 0.06 mm/s on average, of a range of 1.9."}, "notes": ["The parameters are for atoms at rest. Velocities are for the γ ray of 89.4 keV. The coupling is eQVzz, for the excited level's tabulated quadrupole moment Q of +231 mb (Stone, IAEA, INDC(NDS)-0833, 2021).", "The hyperfine field rests on the calculated magnetic order, leaves out its orbital and dipolar parts, which can be as large, and isn't given as a value. In our tests on two oxides, with parallel spins, it was 0.9 and 2.9 times the measured one.", "The isomer shift is against Ru metal, from the density at the nucleus by a straight line that is fitted to the measured shifts of 11 sites. Four of those are complex ions, which we calculated in salts of our own choice. We haven't compared this nucleus's calculated couplings with measured ones.", "The gradients are those of the magnetic state, whose order, uneven filling of the orbitals or slight distortion can give a site a gradient or an asymmetry that the structure's symmetry forbids.", "The gradient at Ru depends on how its open d shell is filled, which spin–orbit coupling, left out here, can change. In our tests on four salts of Fe with nearly degenerate d orbitals, the splittings were mostly 1.6 to 3 times too large.", "The remaining notes are on the crystal's structure and ground state.", "r²SCAN can choose the wrong magnetic order, or give one to a crystal that really has none."], "caution": "The crystal's structure or ground state is in some doubt; see the notes after the results.", "values": {"sites": {"Ru": {"isomer_shift_mm_per_s": -0.69, "quadrupole_coupling_mm_per_s": -1.3, "Vzz_1e21_V_per_m2": -16.7, "asymmetry": 0.22, "Vzz_axis": "at 89° to its shortest bond (to F)", "contact_hyperfine_field_T": null}}}, "structure": {"cell": {"a": 4.644, "b": 4.602, "c": 10.365, "beta": 114.15}, "sites": [["Li", "2a", 0, 0.2353, 0], ["Cu", "2a", 0.3278, 0.2509, 0.3315], ["Ru", "2a", 0.6641, 0.2637, 0.6672], ["F", "2a", 0.0188, 0.4571, 0.833], ["F", "2a", 0.3181, 0.0658, 0.5015], ["F", "2a", 0.3501, 0.4482, 0.1684], ["F", "2a", 0.6332, 0.043, 0.8277], ["F", "2a", 0.7044, 0.48, 0.5139], ["F", "2a", 0.9627, 0.0202, 0.1573]], "relaxed_in": "r²SCAN", "starting_structure": "a calculated one from the Alexandria database"}, "ground_state": {"method": "r²SCAN", "program": "dft", "energy_above_hull_meV_per_atom": 14, "magnetic_order": "ferromagnetic", "kind_of_order_is_decided_in_this_method": false}, "notes_on_the_results": {"notes": ["At Ru the calculation gives a contact hyperfine field of −23.8 T, counted as positive along the crystal's net spin moment.", "By Löwdin's projections, Ru's d orbitals hold 6.15 electrons, and dxy + dx²−y² − (dxz + dyz)/2 − dz² is −0.53, with z along the axis of Vzz. These counts move charge from anions to cations, so they compare only between sites with like neighbours, and to about 0.03 electron. A positive imbalance makes Vzz more positive, but uneven p orbitals, which aren't counted, often outweigh it.", "The remaining notes are on the crystal's structure and ground state.", "The crystal's relaxation began in space group P4_2nm with 18 atoms in the primitive cell, and didn't keep that symmetry.", "The magnetic order is undecided, since an order that lay near or below parallel spins in rougher runs has no final run on this structure.", "Without a U, the gap in r²SCAN of a compound with moments on an open d shell can be several times too narrow.", "The ground state leaves out spin–orbit coupling, which is strong on Ru, and can change or remove the moments, and with them the order and any gap."]}, "run_times": {"this_property": ["r²SCAN single point with electric field gradients (36 atoms, 128 k-points, spin-polarised): 3.4 min on 16 vCPUs (Intel Xeon).", "r²SCAN single point (36 atoms, 128 k-points, spin-polarised): 4.4 min on 16 vCPUs (Intel Xeon).", "Together these used 2.1 vCPU-hours."]}}